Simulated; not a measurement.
{"formula": "BaGa2SiSe6", "space_group": "P1", "property": "quasiparticle band gap", "method": {"name": "G₀W₀ from r²SCAN, without phonons or spin–orbit coupling, but for the values that name the coupling", "program": "dft", "known_error": "In our tests on 44 semiconductors without heavy atoms, none an oxide, G₀W₀ from r²SCAN missed the measured band gap by 0.15 eV on average, and was more often too wide."}, "notes": ["For the gap with spin–orbit coupling, each band edge is moved as the coupling moves it in r²SCAN.", "Excitons absorb light below this gap: by some tens of meV in a covalent semiconductor, by up to several tenths of an eV in an oxide, and by 1 to 4 eV where molecular ions or separate groups, such as NO₂⁻ or VO₄³⁻, hold them.", "The DFT code gives the quasiparticle levels, and our own scripts extrapolate them in plane waves and k-points and interpolate them onto a denser mesh of k-points.", "Coordinates of k are in the reciprocal axes of the conventional cell."], "caution": "Some of these results are doubtful; see the notes after them.", "structure": {"cell": {"a": 6.411, "b": 6.518, "c": 6.644, "alpha": 98.99, "beta": 103.7, "gamma": 98.1}, "sites": [["Ba", "1a", 0, 0, 0], ["Ga", "1a", 0.5352, 0.395, 0.8318], ["Ga", "1a", 0.7988, 0.5354, 0.423], ["Si", "1a", 0.3809, 0.8255, 0.5637], ["Se", "1a", 0.1252, 0.5983, 0.2958], ["Se", "1a", 0.244, 0.131, 0.5821], ["Se", "1a", 0.4367, 0.7412, 0.8892], ["Se", "1a", 0.5724, 0.2576, 0.1487], ["Se", "1a", 0.6999, 0.8804, 0.4719], ["Se", "1a", 0.8844, 0.4487, 0.7651]], "relaxed_in": "r²SCAN+rVV10", "starting_structure": "a calculated one from the Materials Project"}, "values": {"band_gap_eV": 3.56, "gap_type": "indirect", "valence_top_at": "Γ", "conduction_bottom_at": "zone-boundary point k = (0, 0.5, −0.5)", "least_direct_gap_eV": 3.75, "least_direct_gap_at": "Γ", "numerical_error_eV": 0.08, "quasiparticle_weight_at_valence_top": 0.78, "quasiparticle_weight_at_conduction_bottom": 0.8, "gap_between_the_same_states_in_r²SCAN_eV": 2.58, "gap_between_the_same_states_with_bare_exchange_eV": 8.7, "band_gap_with_spin_orbit_eV": 3.5, "least_direct_gap_with_spin_orbit_eV": 3.68}, "measured": ["Measured on BaGa2SiSe6 (trigonal, R3): band gap 2.88 eV.", "Measured on BaGa2SiSe6 (alloy, R3): band gap 2.88 eV."], "ground_state": {"method": "r²SCAN+rVV10", "program": "dft", "energy_above_hull_meV_per_atom": 0, "band_gap_eV": 2.54, "magnetic_order": "none"}, "notes_on_the_results": {"notes": ["Those differ slightly, which adds to the error of any difference between the runs, and can by itself fail a check.", "G₀W₀ starts from r²SCAN without rVV10, whose gap on this structure is 2.57 eV.", "In r²SCAN+rVV10 the valence-band top is at a point near k = (0.27, 0.29, 0.24), where G₀W₀'s band is too near its own top to tell which is higher.", "On 18 k-points, with the screening and the empty bands cut off at 100 eV, G₀W₀'s gap is an unconverged 3.38 eV. Extrapolating the mesh, from 12 and 18 points, changes that by −0.01 eV. Extrapolating the basis, by runs with harder PAW files and cutoffs of up to 260 eV on a coarser mesh, and by a remainder that is fitted to higher cutoffs in small cells, changes it by +0.20 eV. An edge lies between the mesh's points, where the correction is interpolated. The numerical error is about ±0.08 eV, mostly from the basis."]}, "run_times": {"this_property": ["G₀W₀@r²SCAN quasiparticle energies with their ground state, 2 runs (10 atoms, 663 bands, 100 eV screening cutoff): 9 s (2 k-points) and 56 s (12 k-points) on 4 vCPUs (Intel Xeon).", "G₀W₀@r²SCAN quasiparticle energies with their ground state (10 atoms, 18 k-points, 663 bands, 100 eV screening cutoff): 70 s on 16 vCPUs (Intel Xeon).", "G₀W₀@r²SCAN quasiparticle energies with their ground state (10 atoms, 2 k-points, 716 bands, 105 eV screening cutoff): 2.1 min on 4 vCPUs (Intel Xeon).", "G₀W₀@r²SCAN quasiparticle energies with their ground state, 2 runs (10 atoms, 2 k-points): 1.8 min (1,336 bands, 165 eV screening cutoff) and 4.3 min (2,568 bands, 260 eV screening cutoff) on 16 vCPUs (AMD EPYC).", "r²SCAN+rVV10 single point with band energies, 2 runs (10 atoms, 48 k-points): 27 s (bands at 2 k-points) and 29 s (bands at 12 k-points) on 4 vCPUs (Intel Xeon).", "r²SCAN single point (10 atoms, 48 k-points): 19 s on 4 vCPUs (AMD EPYC).", "r²SCAN single point (10 atoms, 168 k-points): 15 s on 16 vCPUs (AMD EPYC).", "r²SCAN single point with band energies, 2 runs (10 atoms, 48 k-points): 12 s (bands at 60 k-points) and 18 s (bands at 155 k-points) on 16 vCPUs (AMD EPYC).", "r²SCAN single point with band energies (10 atoms, 48 k-points, bands at 30 k-points): 27 s on 4 vCPUs (AMD EPYC).", "r²SCAN+SOC single point with band energies (10 atoms, 48 k-points, with a search for the band edges over many further k-points): 60 s on 16 vCPUs (Intel Xeon).", "r²SCAN single point with band energies (10 atoms, 48 k-points, bands at 2 k-points): 24 s on 4 vCPUs (Intel Xeon).", "Together these used 2.8 vCPU-hours."]}}